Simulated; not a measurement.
{"formula": "Cs4HF3", "space_group": "Pm-3m", "property": "electric field gradients and quadrupole couplings", "method": {"name": "r²SCAN+rVV10", "program": "dft", "known_error": "In our tests on 74 crystals, 83 quadrupole couplings of various elements lay typically 10% from the measured ones, and within 25% four times in five, though small ones can be far off."}, "notes": ["The gradients are for atoms at rest. Vzz is the tensor's principal value of largest size. A coupling is the size of eQVzz/h, for the isotope's tabulated quadrupole moment Q (Stone, IAEA, INDC(NDS)-0833, 2021). A site's number counts its element's sites in the structure's order.", "Our tests had no ²H.", "The remaining notes are on the crystal's structure and ground state.", "The gap in r²SCAN+rVV10 is typically 20 to 30% too narrow, by our tests."], "structure": {"cell": {"a": 5.998}, "sites": [["Cs", "1a", 0, 0, 0], ["Cs", "3c", 0, 0.5, 0.5], ["H", "1b", 0.5, 0.5, 0.5], ["F", "3d", 0.5, 0, 0]], "relaxed_in": "r²SCAN+rVV10", "starting_structure": "a calculated one from the Alexandria database"}, "values": {"sites": {"Cs1": {"Vzz_1e21_V_per_m2": 0.0}, "Cs2": {"Vzz_1e21_V_per_m2": 0.73, "asymmetry": 0.0, "Vzz_axis": "along ⟨100⟩ (towards a neighbouring H)", "isotope": "133Cs", "quadrupole_coupling_size_MHz": 0.061, "highest_NQR_line_MHz": 0.013}, "H": {"Vzz_1e21_V_per_m2": 0.0}, "F": {"Vzz_1e21_V_per_m2": -0.02, "asymmetry": 0.0}}}, "ground_state": {"method": "r²SCAN+rVV10", "program": "dft", "energy_above_hull_meV_per_atom": 7, "magnetic_order": "none"}, "run_times": {"this_property": ["r²SCAN+rVV10 single point with electric field gradients (8 atoms, 256 k-points): 4 s on 4 vCPUs (AMD EPYC)."]}}